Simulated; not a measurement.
{"material": "amorphous Si₅₈H₄₂ at 1.881 g/cm³", "nominal_atomic_percent": {"H": 42.0, "Si": 58.0}, "how_its_cells_were_made": "Learned potentials (NEPs) cooled 6 melts of about 143 atoms (starting temperature 2000 to 2200 K) at 4.6 to 310 K/ps, at the stated density. Of several coolings of each, the amorphous one of lowest energy was annealed by the learned potential PET-MAD. The amorphous ones were 6 from NEP89. VASP, in r²SCAN+rVV10 without spin, then relaxed each glass's atoms at 0 K. Springs hindered gas molecules from forming while it was hot. The density is an input. So fast a quench leaves far more dangling bonds than a real film has, and the composition may really crystallise or unmix.", "cell": "Number 6 of 6. One cell's values scatter about the glass's.", "atoms_in_the_cell": {"H": 60, "Si": 83}, "structure": {"method": "A learned potential's quench, last relaxed in r²SCAN+rVV10 by our DFT code.", "cubic_cell_side_angstrom": 12.829, "positions_angstrom": {"H": [[11.06, 1.65, 5.13], [3.4, 12.24, 6.61], [3.84, 5.81, 1.27], [1.92, 7.42, 5.81], [2.85, 9.3, 6.88], [10.91, 11.47, 9.29], [0.18, 0.95, 6.47], [10.79, 0.54, 2.93], [12.65, 6.01, 8.37], [12.28, 5.23, 5.81], [12.2, 2.36, 9.63], [9.44, 0.63, 11.1], [12.16, 12.31, 11.13], [6.96, 11.85, 8.06], [3.19, 5.91, 11.35], [9.0, 8.75, 6.64], [6.72, 3.47, 5.6], [1.92, 12.12, 10.24], [11.96, 8.18, 4.66], [0.41, 6.41, 10.61], [10.81, 0.29, 7.09], [10.3, 1.29, 9.02], [6.83, 12.7, 10.67], [8.06, 0.68, 6.64], [3.57, 4.07, 12.2], [2.51, 10.68, 4.69], [2.56, 3.65, 8.14], [1.64, 9.82, 10.81], [1.63, 12.72, 3.54], [2.23, 6.58, 3.58], [1.62, 4.79, 12.35], [6.35, 5.02, 7.48], [0.62, 0.95, 1.62], [8.94, 2.32, 7.27], [3.64, 6.13, 6.6], [7.04, 3.03, 8.53], [6.79, 7.41, 7.64], [4.37, 0.65, 9.85], [0.55, 1.43, 4.25], [2.65, 2.72, 6.13], [12.04, 12.35, 0.33], [2.02, 11.77, 7.54], [1.85, 5.02, 5.74], [9.25, 11.55, 7.36], [11.18, 3.06, 6.98], [1.98, 6.74, 1.49], [0.55, 3.51, 7.06], [11.06, 9.74, 7.41], [2.74, 4.75, 2.86], [6.88, 1.0, 0.75], [2.11, 1.29, 10.38], [0.11, 12.56, 8.8], [1.73, 2.38, 12.36], [2.77, 7.99, 10.42], [3.7, 11.76, 2.87], [5.84, 9.53, 7.2], [0.28, 9.01, 6.35], [11.58, 7.46, 6.67], [4.62, 2.66, 7.55], [4.48, 11.48, 8.47]], "Si": [[11.21, 11.25, 10.73], [9.58, 4.42, 9.71], [5.19, 9.29, 2.36], [0.47, 5.3, 9.62], [2.71, 4.72, 9.16], [2.67, 11.04, 10.91], [6.21, 7.76, 1.01], [10.87, 6.76, 7.77], [9.77, 3.38, 6.64], [12.75, 10.79, 2.89], [6.41, 3.93, 0.84], [6.3, 11.35, 2.6], [12.23, 10.19, 6.61], [11.77, 3.75, 12.53], [8.42, 7.96, 1.54], [10.14, 8.0, 9.61], [11.6, 9.14, 1.72], [1.17, 3.56, 0.24], [3.09, 0.12, 3.53], [3.8, 6.48, 8.04], [4.02, 3.67, 10.85], [0.58, 4.26, 5.77], [9.07, 6.34, 10.88], [6.96, 11.61, 11.69], [6.78, 6.07, 10.54], [11.56, 11.41, 4.77], [5.77, 5.86, 3.94], [5.27, 5.76, 1.66], [11.68, 0.57, 5.92], [9.52, 9.85, 0.97], [3.73, 1.86, 2.16], [2.02, 3.53, 2.41], [3.84, 0.6, 0.18], [4.89, 8.05, 4.4], [4.11, 2.45, 6.16], [2.05, 7.91, 0.57], [6.13, 6.25, 8.3], [5.5, 3.7, 4.76], [6.09, 9.58, 5.72], [1.87, 9.79, 3.67], [9.19, 5.35, 7.62], [5.97, 11.8, 4.91], [8.48, 9.69, 9.74], [11.98, 9.01, 10.71], [2.52, 7.72, 4.49], [2.99, 8.69, 8.24], [9.03, 7.5, 3.75], [1.01, 9.45, 9.33], [5.96, 12.64, 0.68], [6.25, 9.71, 10.51], [6.29, 3.88, 11.3], [9.26, 3.54, 4.43], [9.17, 10.75, 11.71], [4.32, 10.3, 9.36], [5.94, 2.53, 2.73], [8.54, 4.53, 1.39], [9.55, 0.78, 2.11], [9.04, 0.87, 9.69], [8.02, 1.72, 3.6], [11.17, 3.67, 3.08], [8.37, 11.72, 8.54], [3.01, 9.72, 1.67], [7.94, 0.1, 5.28], [3.39, 7.35, 11.62], [9.45, 6.33, 0.31], [5.66, 7.79, 11.63], [8.38, 9.11, 5.32], [7.8, 2.85, 9.81], [12.42, 5.63, 2.72], [2.46, 11.55, 0.35], [0.39, 12.35, 1.23], [8.65, 11.44, 2.33], [11.33, 7.55, 3.45], [12.64, 8.04, 12.76], [0.7, 11.4, 8.1], [11.74, 3.65, 10.2], [10.16, 2.84, 1.13], [0.35, 2.86, 3.9], [3.52, 1.43, 10.81], [4.13, 0.19, 5.58], [11.7, 5.96, 0.53], [8.11, 5.38, 3.63], [9.28, 11.15, 4.57]]}}, "density": {"method": "It's an input.", "g_per_cm3": 1.88}, "pressure": {"method": "The static pressure at that density, in r²SCAN+rVV10 by our DFT code.", "known_error": "It was within 1.5 GPa of VASP's in 19 films. It depends on the quench, and isn't a prediction of a deposited film's stress.", "gpa": 2.7}, "thermal_conductivity": {"method": "Calculated by the harmonic theory of Allen and Feldman, in r²SCAN+rVV10 without spin, by our plane-wave PAW DFT code. That relaxed the cell's atoms again at its volume, to 0.003 eV/Å, and found its force constants by perturbation theory, at 500 eV and the k-point (¼, ¼, ¼). They were interpolated to 4×4×4 wavevectors, with the long-ranged forces of the Born charges. A mode's diffusivity sums its couplings to the others by the heat flux, and we gave that sum's delta function a Gaussian's standard deviation of 1.1 meV, which is four spacings of the lower half of the modes. The modes have Bose–Einstein statistics, and the structure is frozen at every temperature. Anharmonicity, the long free paths of sound waves, any electrons' heat and a film's interfaces are left out.", "known_error": "It failed its check, and can read far too low. For 17 films of silicon nitride, silicon and carbon at room temperature, it gave a median 0.7 of the measured value, and 0.4 to 1.0 for eight in ten. It told them apart no better than one constant does. Hydrogenated silicon came out at a third of the measured value, and a bulk diamond-like carbon at under a tenth. Three carbon films read 0.8 to 1.5 at room temperature, and 0.4 to 0.9 at 100 K.", "at_300_k_w_per_m_k": 0.471, "along_x_y_and_z_at_300_k_w_per_m_k": [0.552, 0.538, 0.323], "by_temperature_w_per_m_k": {"100 K": 0.295, "150 K": 0.371, "200 K": 0.418, "250 K": 0.45, "300 K": 0.471, "400 K": 0.497, "500 K": 0.511, "600 K": 0.519}}, "dielectric_response": {"method": "Perturbation theory in r²SCAN+rVV10 by our DFT code, on a shifted 2×2×2 mesh, with the ions' part from the harmonic modes at Γ. One soft mode can dominate that part in a cell.", "known_error": "These weren't checked against measurements, and defect levels in a quenched cell's gap can inflate them. In 16 cells the electronic constant was a median 7% above that of a method in VASP, and the static one 11%.", "electronic_dielectric_constant": 8.54, "static_dielectric_constant": 10.4, "mean_born_charges_e": {"H": -0.56, "Si": 0.4}}, "run_times": ["r²SCAN+rVV10 relaxation, perturbation theory with a field and Allen–Feldman sums in our DFT code (143 atoms): 2,121 s on 16 vCPUs (AMD EPYC)."]}